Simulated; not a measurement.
{"formula": "Mg3CdTe4", "space_group": "P-43m", "property": "a dopant's or impurity's charge states, levels and formation energy", "of": {"defect": "W on Mg's site"}, "series": ["Guests on Mg's site in Mg3CdTe4 (P-43m)", "W on Mg's site in different crystals"], "results": {"r²SCAN+rVV10": {"method": {"name": "r²SCAN+rVV10 supercell at one k-point, searched from several starting structures in PBEsol, corrected for its size, and set against HSE06's band edges, with the energies of the states that are stable or nearly so from a larger supercell of 96 atoms", "program": "VASP 6.6.1 for the supercells and the alignment of the band edges, and our DFT code for the host's permittivities, gap in HSE06 and competing phases, with our own scripts for the search, the relaxations and the size correction", "known_error": "As it's run here, against 33 measured levels of 4d and 5d metals on a site (21 in Si or Ge), this method was 0.18 eV off on average, or 14% of the gap (35% at worst), and mostly too high, where guessing mid-gap is 26% off. Any that it didn't find in the gap (5) count as at its edge. That passed our mark. The tests of the method as it's run here weren't blind: the calculation, and our rules for which values count, were refined after results on those cases had been seen, though nothing was fitted to them. Formation energies were checked only for 8 interstitial 3d metals in Si, and were 0.43 eV (16%) from measured ones on average, and mostly too low.", "formation_energies": "They are VASP's, all lowered by 0.06 eV, which is our DFT code's difference from it on single points at a charge of +1, each with its own elements. That is because VASP's PAW files here are lighter."}, "values": {"host_band_gap_in_HSE06_eV": 2.75, "stable_charges": [2, 1, 0, -1], "transition_levels": [{"charges": "+2/+1", "above_valence_band_eV": 1.06, "below_conduction_band_eV": 1.69}, {"charges": "+1/0", "above_valence_band_eV": 1.71, "below_conduction_band_eV": 1.04}, {"charges": "0/-1", "above_valence_band_eV": 2.47, "below_conduction_band_eV": 0.29}], "formation_energy_with_fermi_level_at_valence_band_top_eV": {"+4": 1.96, "+3": 1.39, "+2": 1.19, "+1": 2.25, "0": 3.96, "-1": 6.43}, "formation_energy_with_fermi_level_in_mid_gap_eV": 3.63, "growth_for_these_energies": {"favours_the_defect": "most", "chemical_potentials_from_elements_at_0_K_eV": {"W": 0.0, "Mg": -1.89}, "in_equilibrium_with": ["elemental W", "solid WTe₂ from the Materials Project", "solid MgTe from the Materials Project"]}, "unpaired_electrons": {"+2": 2, "+1": 3, "0": 4, "-1": 5}}, "bader_charges": {"method": "Bader's partition of r²SCAN+rVV10's density in our DFT code, on VASP's structures and spins, in units of e. They are usually much smaller than formal charges.", "by_the_cell's_charge": {"+2": {"guest": 0.99, "atom_that_it_replaces": 1.6, "nearest_neighbours": [{"element": "Te", "count": 4, "mean_charge": -0.92, "in_the_perfect_crystal": -1.36}]}, "+1": {"guest": 0.88, "atom_that_it_replaces": 1.6, "nearest_neighbours": [{"element": "Te", "count": 4, "mean_charge": -1.02, "in_the_perfect_crystal": -1.36}]}, "0": {"guest": 0.7, "atom_that_it_replaces": 1.6, "nearest_neighbours": [{"element": "Te", "count": 4, "mean_charge": -1.11, "in_the_perfect_crystal": -1.36}]}, "−1": {"guest": 0.43, "atom_that_it_replaces": 1.6, "nearest_neighbours": [{"element": "Te", "count": 4, "mean_charge": -1.18, "in_the_perfect_crystal": -1.36}]}}}, "second_code": {"method": "Our DFT code repeated the stable states in r²SCAN+rVV10 as single points on VASP's structures and spins, with its own PAW files and its own energies of the elements. It then searched each for a lower electronic state, with the spin free and the atoms held. The structures, the band edges, any change in a larger supercell and any hydrogen-like estimate are taken from the first calculation, so those aren't checked.", "levels_above_valence_band": {"(+2/+1)": {"VASP_eV": 1.06, "dft_eV": 1.06, "difference_as_percent_of_the_gap": 0.0}, "(+1/0)": {"VASP_eV": 1.71, "dft_eV": 1.72, "difference_as_percent_of_the_gap": 0.3}, "(0/−1)": {"VASP_eV": 2.47, "dft_eV": 2.48, "difference_as_percent_of_the_gap": 0.5}}, "formation_energy_from_the_elements_in_mid_gap": {"VASP_eV": 5.57, "dft_eV": 5.52, "difference_as_percent": -1.0}, "search_by_charge": {"+2": "It found no state more than 0.05 eV lower.", "+1": "It found no state more than 0.05 eV lower.", "0": "It found no state more than 0.05 eV lower.", "−1": "It found no state more than 0.05 eV lower."}}}, "HSE06": {"method": {"name": "HSE06 supercell at one k-point, with the atoms relaxed from where r²SCAN+rVV10 left them after a search in PBEsol, and corrected for its size, with r²SCAN+rVV10's changes of energy in a larger supercell of 96 atoms", "program": "Our DFT code, after the semilocal runs in VASP 6.6.1, with our own scripts for the search, the relaxations and the size correction", "known_error": "As it's run here, against 33 measured levels of 4d and 5d metals on a site (21 in Si or Ge), this method was 0.12 eV off on average, or 10% of the gap (32% at worst), and mostly too high, where guessing mid-gap is 26% off. Any that it didn't find in the gap (6) count as at its edge. That passed our mark. The tests of the method as it's run here weren't blind: the calculation, and our rules for which values count, were refined after results on those cases had been seen, though nothing was fitted to them."}, "values": {"host_band_gap_eV": 2.75, "stable_charges": [2, 1, 0, -1], "transition_levels": [{"charges": "+2/+1", "above_valence_band_eV": 0.89, "below_conduction_band_eV": 1.86}, {"charges": "+1/0", "above_valence_band_eV": 1.56, "below_conduction_band_eV": 1.19}, {"charges": "0/-1", "above_valence_band_eV": 2.48, "below_conduction_band_eV": 0.27}], "capture_of_a_carrier": {"charge_before": 0, "captures": "hole", "zero_phonon_line_eV": 1.56, "relaxation_energy_eV": 0.31, "mean_phonon_energy_meV": 21, "huang_rhys_factor": 15.2, "classical_barrier_to_nonradiative_capture_eV": 1.25, "emission_peak_if_radiative_eV": 1.25, "emission_width_at_300_K_eV": 0.31}}}, "DD-RSH-CAM": {"method": {"name": "DD-RSH-CAM supercell at one k-point, with the atoms relaxed from where r²SCAN+rVV10 left them after a search in PBEsol, and corrected for its size, with r²SCAN+rVV10's changes of energy in a larger supercell of 96 atoms", "program": "Our DFT code, after the semilocal runs in VASP 6.6.1, with our own scripts for the search, the relaxations and the size correction", "known_error": "As it's run here, against 31 measured levels of 4d and 5d metals on a site (21 in Si or Ge), this method was 0.17 eV off on average, or 13% of the gap (32% at worst), and mostly too high, where guessing mid-gap is 25% off. Any that it didn't find in the gap (6) count as at its edge. That passed our mark. It gave no value for 2 more. The tests of the method as it's run here weren't blind: the calculation, and our rules for which values count, were refined after results on those cases had been seen, though nothing was fitted to them."}, "values": {"host_band_gap_eV": 3.35, "stable_charges": [2, 1, 0, -1], "transition_levels": [{"charges": "+2/+1", "above_valence_band_eV": 1.03, "below_conduction_band_eV": 2.33}, {"charges": "+1/0", "above_valence_band_eV": 1.75, "below_conduction_band_eV": 1.6}, {"charges": "0/-1", "above_valence_band_eV": 2.76, "below_conduction_band_eV": 0.59}], "capture_of_a_carrier": {"charge_before": 0, "captures": "hole", "zero_phonon_line_eV": 1.75, "relaxation_energy_eV": 0.34, "mean_phonon_energy_meV": 21, "huang_rhys_factor": 16.0, "classical_barrier_to_nonradiative_capture_eV": 1.48, "emission_peak_if_radiative_eV": 1.42, "emission_width_at_300_K_eV": 0.32}}}}, "formation_energy_from_the_elements_in_mid_gap": {"about": "The guest comes from its element at 0 K, and any atom that it replaces returns to its own, so no compound limits their chemical potentials. The Fermi level is in the middle of HSE06's gap, and each method has its own lowest charge there. The elements have r²SCAN's structures and magnetic orders in each method, but for weak moments and moves worth under 0.05 eV, and any change that r²SCAN found in a larger supercell is added in each. Unless it's noted otherwise, the r²SCAN and rev-vdW-DF2 values are VASP's, shifted by our DFT code's difference from it on single points in r²SCAN. The HSE06 value comes from the same code and supercells as its levels, with no dispersion forces. The rev-vdW-DF2 value comes from single points in VASP on r²SCAN's structures and spins, at each charge within 0.5 eV of the lowest in r²SCAN. HSE06's and rev-vdW-DF2's formation energies haven't been checked against measurements. HSE06's value rests on elemental W, and a hybrid is poorly suited to a metal with partly filled d bands.", "r²SCAN+rVV10": {"program": "VASP, shifted towards our DFT code", "charge": 1, "energy_eV": 5.52}, "HSE06": {"program": "our DFT code", "charge": 1, "energy_eV": 5.32, "by_charge_with_fermi_level_at_valence_band_top_eV": {"+2": 3.06, "+1": 3.95, "0": 5.5, "−1": 7.98}}, "rev-vdW-DF2": {"program": "VASP, shifted towards our DFT code", "charge": 1, "energy_eV": 5.62}, "agreement": {"on_the_sign": "they agree", "spread_eV": 0.3, "spread_as_percent_of_the_mean_size": 5}}, "explaining_quantities": {"about": "These are for the first supercell, and the charges that came out stable, except those whose energy is only an estimate. Each functional relaxes from the last one's structure, and stops once it's predicted to gain under 8 meV more (16 in r²SCAN, after its first step), so distances may be a few hundredths of an Å off its own minimum, or still the last one's. One k-point can split bonds that should be equal, by as much as 6% for a soft centre in a narrow gap, and so a splitting of that size doesn't show a real distortion. A guest's move off its site may be false too. Orbitals are Kohn–Sham ones at the supercell's one k-point, which misses the band edges, and count from that functional's own valence-band top with no correction for the cell's charge, so they aren't transition levels. The nearest atoms needn't all be bonded.", "host_band_edges_on_r²SCAN+rVV10's_structure_with_the_mean_potentials_aligned": {"r²SCAN+rVV10": {"valence_band_top_eV": 0.0, "conduction_band_bottom_eV": 2.4}, "HSE06": {"valence_band_top_eV": -0.29, "conduction_band_bottom_eV": 2.46}}, "host_static_permittivity_in_r²SCAN_principal_values": [7.9, 7.9, 7.9], "r²SCAN+rVV10": {"moments_and_shares": "within VASP's atomic spheres", "nearest_atoms_of_the_replaced_atom_Å": {"Te": [2.79, 2.78, 2.79, 2.79]}, "by_charge": {"+2": {"nearest_atoms_Å": {"Te": [2.65, 2.65, 2.66, 2.66]}, "guest_off_its_site_Å": 0.01, "largest_move_of_a_host_atom_Å": 0.14, "the_cell's_moment_μB": 2, "moment_on_the_guest_μB": 1.67, "highest_filled_orbital": {"eV": 0.04, "percent_on_the_guest": 55}, "lowest_empty_orbital": {"eV": 1.32, "percent_on_the_guest": 70}}, "+1": {"nearest_atoms_Å": {"Te": [2.71, 2.71, 2.72, 2.72]}, "guest_off_its_site_Å": 0.08, "largest_move_of_a_host_atom_Å": 0.15, "the_cell's_moment_μB": 3, "moment_on_the_guest_μB": 2.41, "highest_filled_orbital": {"eV": 1.02, "percent_on_the_guest": 70}, "lowest_empty_orbital": {"eV": 1.63, "percent_on_the_guest": 72}}, "0": {"nearest_atoms_Å": {"Te": [2.75, 2.76, 2.76, 2.77]}, "guest_off_its_site_Å": 0.04, "largest_move_of_a_host_atom_Å": 0.13, "the_cell's_moment_μB": 4, "moment_on_the_guest_μB": 3.03, "highest_filled_orbital": {"eV": 1.56, "percent_on_the_guest": 73}, "lowest_empty_orbital": {"eV": 2.02, "percent_on_the_guest": 74}}, "-1": {"nearest_atoms_Å": {"Te": [2.79, 2.79, 2.79, 2.79]}, "guest_off_its_site_Å": 0.01, "largest_move_of_a_host_atom_Å": 0.06, "the_cell's_moment_μB": 5, "moment_on_the_guest_μB": 3.48, "highest_filled_orbital": {"eV": 2.02, "percent_on_the_guest": 77}, "lowest_empty_orbital": {"eV": 3.19, "percent_on_the_guest": 9}}}}, "HSE06": {"moments_and_shares": "Hirshfeld's and Voronoi's, in our DFT code", "nearest_atoms_of_the_replaced_atom_Å": {"Te": [2.79, 2.78, 2.79, 2.79]}, "by_charge": {"+2": {"nearest_atoms_Å": {"Te": [2.64, 2.64, 2.64, 2.64]}, "guest_off_its_site_Å": 0.01, "largest_move_of_a_host_atom_Å": 0.16, "the_cell's_moment_μB": 2, "moment_on_the_guest_μB": 1.62, "highest_filled_orbital": {"eV": -0.02, "percent_on_the_guest": 31}, "lowest_empty_orbital": {"eV": 1.79, "percent_on_the_guest": 48}}, "+1": {"nearest_atoms_Å": {"Te": [2.68, 2.68, 2.69, 2.69]}, "guest_off_its_site_Å": 0.08, "largest_move_of_a_host_atom_Å": 0.18, "the_cell's_moment_μB": 3, "moment_on_the_guest_μB": 2.4, "highest_filled_orbital": {"eV": 0.9, "percent_on_the_guest": 46}, "lowest_empty_orbital": {"eV": 2.13, "percent_on_the_guest": 51}}, "0": {"nearest_atoms_Å": {"Te": [2.76, 2.75, 2.76, 2.76]}, "guest_off_its_site_Å": 0.01, "largest_move_of_a_host_atom_Å": 0.16, "the_cell's_moment_μB": 4, "moment_on_the_guest_μB": 3.15, "highest_filled_orbital": {"eV": 1.38, "percent_on_the_guest": 52}, "lowest_empty_orbital": {"eV": 2.62, "percent_on_the_guest": 53}}, "-1": {"no_atom_moved_in_this_functional": true, "nearest_atoms_Å": {"Te": [2.79, 2.79, 2.79, 2.79]}, "guest_off_its_site_Å": 0.01, "largest_move_of_a_host_atom_Å": 0.06, "the_cell's_moment_μB": 5, "moment_on_the_guest_μB": 3.73, "highest_filled_orbital": {"eV": 2.03, "percent_on_the_guest": 56}, "lowest_empty_orbital": {"eV": 3.65, "percent_on_the_guest": 3}}}}, "DD-RSH-CAM": {"moments_and_shares": "Hirshfeld's and Voronoi's, in our DFT code", "nearest_atoms_of_the_replaced_atom_Å": {"Te": [2.78, 2.78, 2.78, 2.78]}, "by_charge": {"+2": {"nearest_atoms_Å": {"Te": [2.62, 2.62, 2.63, 2.63]}, "guest_off_its_site_Å": 0.01, "largest_move_of_a_host_atom_Å": 0.16, "the_cell's_moment_μB": 2, "moment_on_the_guest_μB": 1.7, "highest_filled_orbital": {"eV": -0.18, "percent_on_the_guest": 21}, "lowest_empty_orbital": {"eV": 2.31, "percent_on_the_guest": 47}}, "+1": {"no_atom_moved_in_this_functional": true, "nearest_atoms_Å": {"Te": [2.71, 2.71, 2.71, 2.71]}, "guest_off_its_site_Å": 0.08, "largest_move_of_a_host_atom_Å": 0.15, "the_cell's_moment_μB": 3, "moment_on_the_guest_μB": 2.53, "highest_filled_orbital": {"eV": 0.69, "percent_on_the_guest": 42}, "lowest_empty_orbital": {"eV": 2.64, "percent_on_the_guest": 51}}, "0": {"nearest_atoms_Å": {"Te": [2.77, 2.77, 2.77, 2.77]}, "guest_off_its_site_Å": 0.0, "largest_move_of_a_host_atom_Å": 0.16, "the_cell's_moment_μB": 4, "moment_on_the_guest_μB": 3.26, "highest_filled_orbital": {"eV": 1.23, "percent_on_the_guest": 49}, "lowest_empty_orbital": {"eV": 3.21, "percent_on_the_guest": 53}}, "-1": {"nearest_atoms_Å": {"Te": [2.8, 2.8, 2.8, 2.81]}, "guest_off_its_site_Å": 0.01, "largest_move_of_a_host_atom_Å": 0.06, "the_cell's_moment_μB": 5, "moment_on_the_guest_μB": 3.86, "highest_filled_orbital": {"eV": 1.96, "percent_on_the_guest": 55}, "lowest_empty_orbital": {"eV": 4.29, "percent_on_the_guest": 2}}}}}, "structure": {"host": {"relaxed_in": "r²SCAN+rVV10", "relaxed_by": "our DFT code", "cell": {"a": 6.458}, "sites": [["Mg", "3c", 0, 0.5, 0.5], ["Cd", "1a", 0, 0, 0], ["Te", "4e", 0.2529, 0.2529, 0.2529]], "starting_structure": "an ordered model of a disordered alloy, made by putting other elements into a structure from the Materials Project or the Crystallography Open Database and relaxing it with the learned potential PET-OMat"}, "defect_in_r²SCAN+rVV10": {"supercell_vectors_Å": [[6.458, -6.458, 6.458], [6.458, -6.458, -6.458], [6.458, 12.917, 0.0]], "the_16_nearest_atoms_from_the_guest_by_charge_Å": {"+2": [["Te", 1.54, 1.53, 1.53], ["Te", -1.53, -1.54, 1.53], ["Te", -1.53, 1.54, -1.54], ["Te", 1.53, -1.54, -1.53], ["Mg", -3.25, -0.09, -3.24], ["Mg", 3.25, 0.08, -3.24], ["Mg", -3.25, 3.26, 0.06], ["Mg", -3.27, 0.06, 3.24], ["Mg", -3.27, -3.25, -0.08], ["Mg", 3.25, -3.27, 0.06], ["Mg", 3.28, -0.06, 3.24], ["Mg", 3.28, 3.25, -0.08], ["Cd", -0.08, 3.3, 3.27], ["Cd", 0.12, 3.28, -3.28], ["Cd", -0.12, -3.29, -3.28], ["Cd", 0.09, -3.31, 3.27]], "+1": [["Te", 1.63, 1.49, 1.58], ["Te", -1.65, -1.45, 1.59], ["Te", -1.7, 1.58, -1.41], ["Te", 1.71, -1.55, -1.43], ["Cd", -0.06, -3.16, -3.09], ["Cd", 0.05, 3.19, -3.08], ["Cd", -0.01, -3.18, 3.25], ["Mg", -3.3, -0.02, -3.15], ["Cd", 0.0, 3.21, 3.25], ["Mg", 3.31, 0.06, -3.16], ["Mg", -3.29, -3.2, 0.03], ["Mg", 3.28, 3.23, 0.02], ["Mg", 3.33, -3.26, 0.14], ["Mg", 3.28, -0.05, 3.31], ["Mg", -3.3, 0.09, 3.32], ["Mg", -3.33, 3.3, 0.14]], "0": [["Te", -1.7, 1.61, -1.44], ["Te", 1.68, -1.62, -1.48], ["Te", -1.7, -1.56, 1.51], ["Te", 1.66, 1.61, 1.53], ["Cd", -0.02, 3.18, -3.11], ["Cd", -0.02, -3.17, -3.12], ["Cd", -0.06, -3.17, 3.19], ["Cd", 0.03, 3.2, 3.2], ["Mg", 3.25, 0.02, -3.16], ["Mg", -3.27, 0.01, -3.16], ["Mg", 3.22, -0.02, 3.24], ["Mg", -3.26, 0.04, 3.24], ["Mg", 3.27, 3.26, -0.01], ["Mg", -3.3, -3.24, -0.01], ["Mg", 3.29, -3.26, 0.07], ["Mg", -3.32, 3.29, 0.07]], "-1": [["Te", 1.61, -1.6, -1.62], ["Te", 1.6, 1.62, 1.6], ["Te", -1.62, -1.62, 1.6], ["Te", -1.62, 1.6, -1.61], ["Mg", 3.17, 0.02, 3.21], ["Mg", 3.18, -3.21, -0.02], ["Mg", -3.19, -0.01, 3.21], ["Mg", 3.18, 3.23, 0.0], ["Mg", 3.19, 0.0, -3.22], ["Mg", -3.2, -3.22, 0.0], ["Mg", -3.2, 3.22, -0.02], ["Mg", -3.2, 0.01, -3.22], ["Cd", -0.02, -3.24, 3.23], ["Cd", 0.0, 3.24, 3.23], ["Cd", -0.06, 3.24, -3.26], ["Cd", 0.05, -3.24, -3.27]]}}}, "notes": {"on all the methods": ["Charges from +4 to −2 were calculated, in a supercell of 48 atoms whose images lie 11.2 Å apart. There, at one mean-value k-point, away from Γ, VASP relaxed 49 defect structures with PBEsol, and then, with r²SCAN+rVV10, the best at each charge that the defect held. A relaxation stops, often at its first step in the second functional, once it is predicted to gain under 4 meV more in the first or 8 meV in the second (16 after its first step), and that gain is counted. One that runs out of steps may have up to 50 meV left. The size correction (after Kumagai and Oba) uses a static permittivity of 7.9. Of the structures in PBEsol, 20 began from random distortions, at charges of +3, +2, +1, 0 and −1. Where PBEsol left other forms near the best there, the lowest few were relaxed in r²SCAN+rVV10 too. That stage found no clearly lower state that is counted. Afterwards the best structure was relaxed again in r²SCAN+rVV10 with another net moment: 4 μB at 0. Such starting structures were picked by the spins that a hybrid or a second code had found in a first pass, by close d orbitals, or by the next charge's new spin. That gave a lower state, in the first supercell by 0.41 eV at 0 (from 2 to 4 μB).", "Only the nearest neighbours are listed, so longer bonds may be left out.", "Every value leaves out spin–orbit coupling, which in r²SCAN+rVV10 narrows the host's gap by 0.26 eV (11%). It is strong in the 5d shell of W, so any level or spin that involves that shell is less sure.", "The host was relaxed with its symmetry kept. On a coarser k-mesh that both codes took, VASP's gap with the supercell's PAW files differs from our DFT code's in HSE06 by −0.081 eV (−3.0%), and in DD-RSH-CAM by −0.085 eV (−2.5%). The conduction-band bottom is set by our DFT code's gap, so depths below it from VASP's cells would change by as much against VASP's own.", "DD-RSH-CAM's share of exact exchange comes from the electronic permittivity in r²SCAN, and wasn't made self-consistent. Fitted to the screening in the random-phase approximation on r²SCAN's bands, its inverse range is 1.11 Å⁻¹.", "The search can still miss a lower structure. In 91 settled defects of a random sample, twelve further random starting structures at each charge that they held lowered the least energy at some Fermi level by over 0.1 eV in 11, in r²SCAN's first supercell. The median of those falls was 0.4 eV (17% of the gap), and the largest 1.9 eV. Counting unstable charges too, 27 of 424 states fell by over 0.1 eV. This record's values include no such further random structures.", "To scale any error here, 0.1 eV is 3.6% of this crystal's gap in HSE06. The tests and other runs of ours that the methods' notes cite mostly used earlier builds of the programs."], "on r²SCAN+rVV10": ["Aligned by the mean electrostatic potential, HSE06's valence-band top lies 0.29 eV below r²SCAN+rVV10's, and its conduction-band bottom 0.06 eV above r²SCAN+rVV10's, whose gap is 2.40 eV with the supercell's settings. Unless it is said below, a deep level stays put while those edges move, so its depth changes by that edge's shift.", "With r²SCAN+rVV10, VASP also relaxed the states that are stable or nearly so in a larger supercell, of 96 atoms whose images lie 15.8 Å apart, and corrected them likewise. That changed their energies by −0.12 eV at +3, −0.05 eV at +2, 0.00 eV at +1, −0.01 eV at 0 and −0.01 eV at −1. The results include those changes, while the structures and the relaxation that follows a capture are the first cell's. Any other charge takes the change of the nearest one that was repeated. Counting from the valence-band top, the first cell alone gave (+2/+1) at 1.01 eV; (+1/0) at 1.72 eV; (0/−1) at 2.47 eV.", "At a charge of +2, with two unpaired electrons and 93% of the atoms' spin on one W, it has 4 Te at 2.66 Å, where Mg had 4 Te at 2.79 Å. At a charge of +1, with three unpaired electrons and 93% of the atoms' spin on one W, it has 4 Te at 2.72 Å, where Mg had 4 Te at 2.79 Å. At a charge of 0, with four unpaired electrons and 93% of the atoms' spin on one W, it has 4 Te at 2.76 Å, where Mg had 4 Te at 2.79 Å. At a charge of −1, with five unpaired electrons and 92% of the atoms' spin on one W, it has 4 Te at 2.79 Å, where Mg had 4 Te at 2.79 Å.", "These energies put the crystal 1 meV per atom above its competing phases of other formulas, which is within the functional's error, so it is taken as level with them, which narrows the chemical potentials' range or fixes them.", "Of that relaxation, 0.08 eV is the correction for the cell's size, mostly for the ions' polarisation beyond it. The motion and its forces are only those within the cell. By the forces that set off that motion, the phonons' mean energy is 20 meV, and so the Huang–Rhys factor is 15. That makes the band 0.18 eV wide at half its height in the cold, and 0.30 eV at 300 K. The two states' parabolas cross 1.6 eV up, which is the classical barrier to capture without light. Any error in HSE06's gap passes into these energies. Stiff modes rule the phonons' mean energy, so the Huang–Rhys factor is a lower bound. This isn't the light of a transition within W's own d or f shells, which wasn't calculated. In our tests of an earlier version of this method in GaN, emission peaks were 0.15 to 0.9 eV too low, or 4 to 26% of its gap.", "Where W has a partly filled d or f shell, its levels are less sure, since r²SCAN misplaces such a shell.", "With the Fermi level at the valence-band top, the formation energy is 10.33 eV at a charge of −2. By these runs that charge is never stable, and in a larger cell the defect may not keep it.", "The size correction reaches 3.0 eV in the first supercell, so the energy at a charge of +4 and +3 is less sure. HSE06 often makes so wide a gap too narrow, by a few tenths of an eV or, in the widest, by over 2 eV, so levels may lie further from one edge or both than is given, and one just inside the true gap may be missed. The edges' error also passes into the formation energies of charged states, and of those with a shallow or localised carrier.", "The chemical potentials rest on energies at 0 K in r²SCAN+rVV10, by our DFT code, of the elements, the host and any competing phases, each relaxed within its symmetry and searched for lower magnetic states in small cells. Those phases were picked from lists of known and predicted crystals by earlier calculations and learned potentials' estimates, so one may have been missed. Unmeasured cells that seem to be only the host with a little of the guest weren't counted."], "on HSE06": ["Our DFT code then relaxed the perfect cell and nine of the defect's structures in HSE06, on the same lattice but without dispersion forces. The perfect cell's atoms hardly moved. The valence-band top and the gap of 2.75 eV are HSE06's by our DFT code for the crystal's own cell, whose atoms were relaxed likewise, but on a k-mesh and with its symmetry kept. That hardly changed the gap.", "At each structure's end our DFT code searched for a lower electronic state, with the net spin free. The atoms were held in that search, so it can miss a state that is lower only once they have moved. For the states that count it found none more than 0.03 eV lower.", "With r²SCAN+rVV10, VASP also relaxed the states that are stable or nearly so in a larger supercell, of 96 atoms whose images lie 15.8 Å apart, and corrected them likewise. That changed their energies by −0.12 eV at +3, −0.05 eV at +2, 0.00 eV at +1, −0.01 eV at 0 and −0.01 eV at −1. HSE06 wasn't run in that cell, and its energies at those charges are given the same changes. Any other charge takes the change of the nearest one that was repeated.", "As the Fermi level rises through the gap, the defect's charge goes from +2 to +1, then 0, then −1. (+2/+1) lies 0.89 eV above the valence-band top and 1.86 eV below the conduction-band bottom. (+1/0) lies 1.56 eV above the valence-band top and 1.19 eV below the conduction-band bottom. (0/−1) lies 2.48 eV above the valence-band top and 0.27 eV below the conduction-band bottom.", "Counting from the valence-band top, the study from r²SCAN+rVV10's energies, in the same gap, has (+2/+1) at 1.06 eV; (+1/0) at 1.71 eV; (0/−1) at 2.47 eV.", "At a charge of +2, with two unpaired electrons and 81% of the atoms' spin on one W, it has 4 Te at 2.64 Å, where Mg had 4 Te at 2.79 Å. At a charge of +1, with three unpaired electrons and 80% of the atoms' spin on one W, it has 4 Te at 2.69 Å, where Mg had 4 Te at 2.79 Å. At a charge of 0, with four unpaired electrons and 79% of the atoms' spin on one W, it has 4 Te at 2.76 Å, where Mg had 4 Te at 2.79 Å. At a charge of −1, with five unpaired electrons and 75% of the atoms' spin on one W, it has 4 Te at 2.79 Å, where Mg had 4 Te at 2.79 Å.", "In HSE06 some of the charge is in a band at a charge of −2, so that state is left out.", "The defect's own relaxation in HSE06 gained 0.02 eV at +4, 0.03 eV at +3, 0.01 eV at +2, 0.01 eV at +1, 0.03 eV at 0 and 0.00 eV at −1.", "At a charge of 0 the defect can capture a hole from the valence-band top, which frees 1.56 eV. The atoms then move, by 4.8 amu^½ Å in mass-weighted distance, and give 0.31 eV to phonons, so the emission peaks at 1.25 eV. Of that relaxation, 0.09 eV is the correction for the cell's size, mostly for the ions' polarisation beyond it. The motion and its forces are only those within the cell. By the forces that set off that motion, the phonons' mean energy is 21 meV, and so the Huang–Rhys factor is 15. That makes the band 0.19 eV wide at half its height in the cold, and 0.31 eV at 300 K. The two states' parabolas cross 1.2 eV up, which is the classical barrier to capture without light. Any error in HSE06's gap passes into these energies. Stiff modes rule the phonons' mean energy, so the Huang–Rhys factor is a lower bound. This isn't the light of a transition within W's own d or f shells, which wasn't calculated. This hybrid's light, as it's calculated here, wasn't checked against measurement.", "Where W has a partly filled d or f shell, its levels are less sure, since its starting structures and spins come from semilocal functionals, and a hybrid too can misplace such a shell.", "HSE06 often makes so wide a gap too narrow, by a few tenths of an eV or, in the widest, by over 2 eV, so levels may lie further from one edge or both than is given, and one just inside the true gap may be missed."], "on DD-RSH-CAM": ["Our DFT code then relaxed the perfect cell and nine of the defect's structures in DD-RSH-CAM, on the same lattice but without dispersion forces. The perfect cell's atoms moved by up to 0.01 Å, which gained 0.00 eV, and the defect's structures were given the same moves beforehand. The valence-band top and the gap of 3.36 eV are DD-RSH-CAM's by our DFT code for the crystal's own cell, whose atoms were relaxed likewise, but on a k-mesh and with its symmetry kept. That narrowed the gap by 0.01 eV. DD-RSH-CAM's share of exact exchange falls from 100% at short range to 18% at long range, which is the inverse of the crystal's electronic permittivity, and is half way between at 0.4 Å.", "At each structure's end our DFT code searched for a lower electronic state, with the net spin free. The atoms were held in that search, so it can miss a state that is lower only once they have moved. For the states that count it found none more than 0.03 eV lower.", "With r²SCAN+rVV10, VASP also relaxed the states that are stable or nearly so in a larger supercell, of 96 atoms whose images lie 15.8 Å apart, and corrected them likewise. That changed their energies by −0.12 eV at +3, −0.05 eV at +2, 0.00 eV at +1, −0.01 eV at 0 and −0.01 eV at −1. DD-RSH-CAM wasn't run in that cell, and its energies at those charges are given the same changes. Any other charge takes the change of the nearest one that was repeated.", "As the Fermi level rises through the gap, the defect's charge goes from +2 to +1, then 0, then −1. (+2/+1) lies 1.03 eV above the valence-band top and 2.33 eV below the conduction-band bottom. (+1/0) lies 1.75 eV above the valence-band top and 1.60 eV below the conduction-band bottom. (0/−1) lies 2.76 eV above the valence-band top and 0.59 eV below the conduction-band bottom.", "Counting from the valence-band top, the study from r²SCAN+rVV10's energies, in HSE06's gap of 2.8 eV, has (+2/+1) at 1.06 eV; (+1/0) at 1.71 eV; (0/−1) at 2.47 eV.", "At a charge of +2, with two unpaired electrons and 85% of the atoms' spin on one W, it has 4 Te at 2.63 Å, where Mg had 4 Te at 2.78 Å. At a charge of +1, with three unpaired electrons and 84% of the atoms' spin on one W, it has 4 Te at 2.71 Å, where Mg had 4 Te at 2.78 Å. At a charge of 0, with four unpaired electrons and 81% of the atoms' spin on one W, it has 4 Te at 2.77 Å, where Mg had 4 Te at 2.78 Å. At a charge of −1, with five unpaired electrons and 77% of the atoms' spin on one W, it has 4 Te at 2.80 Å, where Mg had 4 Te at 2.78 Å.", "In DD-RSH-CAM some of the charge is in a band at a charge of −2, so that state is left out.", "The defect's own relaxation in DD-RSH-CAM gained 0.03 eV at +4, 0.04 eV at +3, 0.01 eV at +2, 0.00 eV at +1, 0.03 eV at 0 and 0.01 eV at −1.", "At a charge of 0 the defect can capture a hole from the valence-band top, which frees 1.75 eV. The atoms then move, by 4.6 amu^½ Å in mass-weighted distance, and give 0.34 eV to phonons, so the emission peaks at 1.42 eV. Of that relaxation, 0.10 eV is the correction for the cell's size, mostly for the ions' polarisation beyond it. The motion and its forces are only those within the cell. By the forces that set off that motion, the phonons' mean energy is 21 meV, and so the Huang–Rhys factor is 16. That makes the band 0.20 eV wide at half its height in the cold, and 0.32 eV at 300 K. The two states' parabolas cross 1.5 eV up, which is the classical barrier to capture without light. Any error in DD-RSH-CAM's gap passes into these energies. Stiff modes rule the phonons' mean energy, so the Huang–Rhys factor is a lower bound. This isn't the light of a transition within W's own d or f shells, which wasn't calculated. This hybrid's light, as it's calculated here, wasn't checked against measurement.", "Where W has a partly filled d or f shell, its levels are less sure, since its starting structures and spins come from semilocal functionals, and a hybrid too can misplace such a shell."]}, "run_times": ["HSE06 single point, with a search for lower states, in our DFT code, 2 runs (48 atoms): 219 to 691 s each on 8 vCPUs (AMD EPYC).", "HSE06 relaxation, with a search for lower states, in our DFT code, 10 runs (48 atoms): 130 to 2,057 s each on 8 vCPUs (AMD EPYC, Intel Xeon).", "HSE06 band edges of the host in our DFT code, 2 runs (8 atoms): 9 to 11 s each on 16 vCPUs (AMD EPYC).", "HSE06 relaxation of the host's own cell in our DFT code (8 atoms): 12 s on 8 vCPUs (Intel Xeon).", "DD-RSH-CAM single point, with a search for lower states, in our DFT code, 2 runs (48 atoms): 329 to 858 s each on 8 vCPUs (AMD EPYC).", "DD-RSH-CAM relaxation, with a search for lower states, in our DFT code, 10 runs (48 atoms): 253 to 4,120 s each on 8 vCPUs (AMD EPYC, Intel Xeon).", "DD-RSH-CAM band edges of the host in our DFT code, 2 runs (8 atoms): 10 to 13 s each on 16 vCPUs (AMD EPYC).", "DD-RSH-CAM relaxation of the host's own cell in our DFT code (8 atoms): 51 s on 8 vCPUs (Intel Xeon).", "HSE06 single point of a reference in our DFT code, 2 runs (1 to 2 atoms): 14 to 37 s each on 8 vCPUs (AMD EPYC, Intel Xeon).", "r²SCAN+rVV10 single point, with a search for lower states, in our DFT code, 5 runs (48 atoms): 113 to 220 s each on 8 vCPUs (Intel Xeon).", "r²SCAN+rVV10 single point of a reference in our DFT code, 2 runs (1 to 2 atoms): 4 to 9 s each on 8 vCPUs (AMD EPYC, Intel Xeon)."]}